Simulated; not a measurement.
{"formula": "Zr6PdGa", "space_group": "Pm-3", "property": "optical response and colour of a metal", "method": {"name": "r²SCAN", "program": "dft", "known_error": "In our tests on 21 metals, its reflectance near 633 nm missed the measured one by 4 percentage points in the median, but by 19 to 28 in copper, TiN and AuAl₂, and in an earlier test by 38 in VN."}, "notes": ["The spectrum is that of independent particles, without local fields or spin–orbit coupling. The free electrons' damping isn't calculated, but taken as 0.1 eV. The transitions between bands are smeared by 0.1 eV, and their lifetimes, which would smooth peaks and dips, are left out.", "A reflectance is a flat surface's at normal incidence, and the colour is that of its mirror reflection in daylight. They and ε are means over polarisations. The film is free-standing and has that mean ε, and the sunlight is AM1.5G. The sphere is far smaller than the wavelength, and a value for a range is a mean over photon energy. The dip is the lowest clear local minimum from 390 to 750 nm, and its place is only rough.", "These are the figures of the magnetic order that is given, and can change much with that order. The plasma energy and colour can be far off if the moments are false.", "The lowest plasmon is taken as the first energy at which ε₁ rises through zero with an ε₂ under 2, or under 5 if that zero is sharp. The strongest peak of energy loss can lie far higher. Over 8 eV ε₁ often grazes zero, so the plasmon can be many eV wide, and another zero could have counted. Its energy hasn't been tested against measurement."], "caution": "The crystal's structure or ground state is in some doubt; see the notes after the results.", "values": {"unscreened_plasma_energy_of_free_electrons_eV": 3.42, "lowest_plasmon_eV": 16.13, "interband_onset_eV": null, "reflectance_percent": {"450 nm": 60, "550 nm": 68, "633 nm": 74, "650 nm": 74}, "permittivity_at_633_nm": {"ε1": -21, "ε2": 27}, "dip_in_reflectance": {"wavelength_nm": 470, "reflectance_percent": 58}, "interband_ε2": {"0.5 eV": 75, "0.75 eV": 64, "1 eV": 53, "1.25 eV": 46, "1.5 eV": 43, "2 eV": 24, "3 eV": 10, "5 eV": 7.2}, "plasmonic_quality_−ε1/ε2_at_633_nm": 0.76, "colour_CIELAB": {"L*": 86, "a*": 2, "b*": 8, "C*": 8}, "sunlight_absorbed_by_an_opaque_piece_percent": 32, "daylight_through_a_10_nm_film_percent": 21, "absorption_of_a_small_sphere_in_water_um2_per_um3": {"400 to 700 nm": 16, "700 to 1350 nm": 3.1}, "mean_interband_ε2_from_800_to_2500_nm": 54}, "structure": {"cell": {"a": 5.477}, "sites": [["Zr", "6f", 0.2479, 0, 0.5], ["Pd", "1a", 0, 0, 0], ["Ga", "1b", 0.5, 0.5, 0.5]], "relaxed_in": "r²SCAN", "starting_structure": "a calculated one from the Alexandria database"}, "ground_state": {"method": "r²SCAN", "program": "dft", "energy_above_hull_meV_per_atom": 60, "magnetic_order": "ferromagnetic", "kind_of_order_is_decided_in_this_method": false}, "notes_on_the_results": {"notes": ["With the transitions between bands, the lowest plasmon lies at 16.13 eV, where the mean ε₁ rises through zero and ε₂, with the free electrons' part, is 0.52.", "The mean ε₂ of the transitions between bands is already over 1 at 0.3 eV, the lowest energy that is looked at, so no onset is given. A clear window, in which it stays under 1 just above the plasmon, is looked for only where the plasmon lies under 5 eV.", "The absorption of a small sphere of it in water has no strong, clear peak between 0.5 and 5 eV, but rises to 69 μm² per μm³ by 5 eV. The sphere's plasmon needs ε₁ near −3.5 and a small ε₂.", "The remaining notes are on the crystal's structure and ground state.", "DFT often gives a metal weak moments that the real one lacks, so this one's may not be real."]}, "run_times": {"this_property": ["r²SCAN single point with independent-particle optics (8 atoms, 9×9×9 k-mesh, 136 bands, k·p interpolation between the k-points, spin-polarised): 1.9 min on 4 vCPUs (AMD EPYC)."]}}